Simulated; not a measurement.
{"formula": "Y4Ni3Cu", "space_group": "Pmm2", "property": "surface energy and work function", "of": {"face": "(0 1 1)", "terminations": ["Y, with Cu at 0.27 Å beneath it as cut", "Y, with Ni at 0.25 Å, Ni at 0.80 Å, Y at 1.08 Å and Y at 1.92 Å beneath it as cut"]}, "method": {"name": "r²SCAN on a slab", "program": "dft", "known_error": "In our r²SCAN tests, work functions were 0.2 eV too low on average and up to 0.7 (37 faces of 16 crystals), and five elements' mean surface energies within 21% of measurement; compounds' are untested."}, "notes": ["The slab has no spin, so any moment that Ni would take up at the face is left out.", "The surface stress is rough: in our test on one face of a metal, it went from 0.8 to 1.9 N/m with the mesh and the thickness.", "The cut breaks 16.9 Y–Ni (2.91 to 2.98 Å), 14.5 Y–Y (3.49 to 3.66 Å), 7.2 Y–Cu (2.93 to 3.04 Å), 2.4 Ni–Cu (2.55 Å) and 2.4 Ni–Ni (2.57 Å) bonds per nm², for the two new faces together.", "The slab's two sides differ, so its energy and stress are their means, and any pair of numbers is in the order of the terminations.", "The slab is bare and stoichiometric. A learned potential (PET-OMat) chose its cut and starting positions, from which r²SCAN relaxed it, with its middle held. A reconstruction may have been missed, and no other thickness was tried."], "values": {"mean_surface_energy_J_per_m2": 1.49, "work_function_eV": [3.43, 3.37], "mean_tensile_surface_stress_averaged_over_directions_N_per_m": 0.3, "outer_atoms_move_out_from_slab_middle_A": [{"Y": -0.19}, {"Y": -0.17}]}, "structure": {"cell": {"a": 3.754, "b": 4.263, "c": 10.187}, "sites": [["Y", "1a", 0, 0, 0], ["Y", "1b", 0, 0.5, 0.2851], ["Y", "1c", 0.5, 0, 0.5023], ["Y", "1d", 0.5, 0.5, 0.774], ["Ni", "1a", 0, 0, 0.7106], ["Ni", "1b", 0, 0.5, 0.5696], ["Ni", "1c", 0.5, 0, 0.2096], ["Cu", "1d", 0.5, 0.5, 0.0723]], "relaxed_in": "r²SCAN", "starting_structure": "a calculated one from the Alexandria database", "slab": {"atoms": 24, "thickness_A": 11.8, "surface_cell": {"a": 3.75, "b": 11.04, "gamma": 90.0}}}, "ground_state": {"method": "r²SCAN", "program": "dft", "energy_above_hull_meV_per_atom": 3, "magnetic_order": "none"}, "notes_on_the_results": {"notes": ["Another cut of this face gives 1.49 J/m², as the mean of its two sides."]}, "run_times": {"this_property": ["The learned potential PET-OMat, first guess at the structure, which DFT may not use (8 atoms): 8 s on 4 vCPUs (Intel Xeon).", "The learned potential PET-OMat, screening and relaxations of candidate slabs, 3 runs (at most 112 atoms): from 23 s (1 face) to 4.7 min (12 faces) on 16 vCPUs (AMD EPYC), summing to 6.1 min.", "r²SCAN relaxation in a fixed cell, 5 runs (cell with vacuum, 4 steps): from 24 s (16 atoms, 90 k-points) to 1.7 min (24 atoms, 40 k-points) on 16 vCPUs, summing to 5.5 min.", "r²SCAN single point, 8 runs: from 20 s (8 atoms, 1,365 k-points) to 1.7 min (24 atoms, 75 k-points, cell with vacuum) on 16 vCPUs, summing to 6.0 min.", "Together these used 4.7 vCPU-hours.", "These runs were for 5 cuts of its faces together."]}}